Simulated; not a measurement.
{"formula": "YB4", "space_group": "P4/mbm", "property": "dilute substitutional solute", "of": {"solute": "O", "on_the_site_of": "B"}, "method": {"name": "r²SCAN supercell, relaxed in a fixed cell and corrected for its strain", "program": "dft", "known_error": "In pure non-magnetic metals, plain r²SCAN missed 22 measured heats of solution by 0.13 eV on average and up to 0.5, 32 changes of volume by 0.6 Å³ and up to 3.8, with transition metals' the worst, and 18 bindings with a vacancy by 0.07 eV and up to 0.2, and all three heats at saturation were 0.3 to 0.7 eV too high; no compound was checked."}, "notes": ["One atom of O took the place of one of B in a supercell of 80 atoms that repeats every 10.0 Å, and the atoms were relaxed in the fixed cell. Each of three unlike sites was calculated.", "No site between the atoms was calculated. Each relaxation kept its starting symmetry, so a lower form with less would have been missed. Zero-point motion and the entropy of vibrations are left out.", "An element's sites are numbered in the order in which the structure lists them."], "values": {"replaces": "B", "site": ["B", "4h", 0.4127, 0.9127, 0.5], "heat_of_solution_from_its_element_eV": -0.35, "chemical_potential_of_the_replaced_atom_for_that_heat_from_its_element_eV": -0.64, "heat_of_solution_at_saturation_eV": 4.82, "change_of_volume_Å3_per_solute_atom": 4.1}, "structure": {"cell": {"a": 7.103, "c": 4.018}, "sites": [["Y", "4g", 0.1819, 0.6819, 0], ["B", "4e", 0, 0, 0.2032], ["B", "4h", 0.4127, 0.9127, 0.5], ["B", "8j", 0.0385, 0.1757, 0.5]], "relaxed_in": "r²SCAN", "starting_structure": "a calculated one from the Materials Project"}, "ground_state": {"method": "r²SCAN", "program": "dft", "energy_above_hull_meV_per_atom": 0, "magnetic_order": "none"}, "notes_on_the_results": {"notes": ["Its heat of solution on B2 is −0.35 eV, counted from O₂ molecules, so dissolving it gives off heat. That is for the growth of the host that favours the solute most, with a chemical potential, counted from the element at 0 K, of −0.64 eV for B, in equilibrium with solid Y₂B₅ (structure by analogy). It would be −0.27 eV on B3 and 0.59 eV on B1. At saturation the heat on B2 is 4.82 eV, with chemical potentials, counted from the elements at 0 K, of −4.69 eV for O and −0.17 eV for B, in equilibrium with solid YBO₃ from the Materials Project. The higher that is, the less dissolves there. The other elements' sites weren't calculated, and may be cheaper.", "Relaxing moves the nearest atoms: 3 B by 0.01 to 0.31 Å outwards. By the cell's stress and the host's bulk modulus, each atom of O would swell the crystal by 4.1 Å³, or 41% of a mean atom's volume. No moment was put on the solute."]}, "run_times": {"this_property": ["Choice of a supercell: 3 s on 16 vCPUs (AMD EPYC).", "r²SCAN single point, 6 runs: from 12 s (20 atoms, 800 k-points) to 2.4 min (80 atoms, 200 k-points) on 16 vCPUs (AMD EPYC), summing to 6.2 min.", "r²SCAN relaxation in a fixed cell, 6 runs (80 atoms, 3×3×3 k-mesh): from 31 s (5 steps) to 63 s (9 steps) on 16 vCPUs (AMD EPYC), summing to 4.5 min.", "Together these used 2.9 vCPU-hours.", "Its runs, timed or not, include those on the perfect crystal, but not any shared ones behind its elements' energies and its competing phases."]}}